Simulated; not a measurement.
{"formula": "CoNi2Ga3", "space_group": "P4/mmm", "property": "magnetic ground state among collinear orders", "method": {"name": "r²SCAN", "program": "dft", "known_error": "On metals of V to Ni other than oxides and halides in our tests, it told rightly whether a magnet has a net moment or is an antiferromagnet in 82 of 96, made strong magnets' net moments 14% too large on average, and gave moments to 13 of 22 that have no magnetic order. Its competing phases and elements may have used any of our builds. Put on one zero, their energies agreed within 0.13 meV per atom in nine of ten, but about one magnetic run in fifty ended in another state."}, "notes": ["The moments are spins alone, and a site's is that within a sphere whose radius is about 0.4 of its atom's shortest bond.", "Moments that are too large can reverse the polarisation's sign, as they do in iron.", "r²SCAN puts the magnetic metals Cr, Fe and Co too low in energy beside many of their compounds, so one that has been made can seem unstable, most of all where that element is among its competing phases.", "In our tests r²SCAN made most magnetic metals' net moments too large, a few by over half. A weak moment can be several times too large, and even a large one may not be real."], "caution": "Some of these results are doubtful; see the notes after them.", "values": {"magnetic_order": "ferromagnetic", "kind_of_order_is_decided_in_this_method": true, "net_moment_μB_per_formula_unit": 1.06, "magnetisation_T": 0.17, "site_moments_μB": {"Co": 0.93, "Ni": 0.12}, "spin_polarisation_at_fermi_level_percent": -2, "list_of_orders": [{"order": "parallel spins", "energy_meV_per_magnetic_atom": 0}, {"order": "spins opposed in none of the Co–Co pairs at 2.91 Å, none at 4.12 Å and all at 8.40 Å", "energy_meV_per_magnetic_atom": 7.0}, {"order": "spins opposed in 1/4 of the Co–Co pairs at 2.91 Å, half at 4.12 Å and none at 8.40 Å", "energy_meV_per_magnetic_atom": 29}, {"order": "spins opposed in half of the Co–Co pairs at 2.91 Å, all at 4.12 Å and none at 8.40 Å", "energy_meV_per_magnetic_atom": 34}, {"order": "spins opposed in all of the Co–Co pairs at 2.91 Å, none at 4.12 Å and none at 8.40 Å", "energy_meV_per_magnetic_atom": 110}]}, "structure": {"cell": {"a": 2.912, "c": 8.404}, "sites": [["Co", "1a", 0, 0, 0], ["Ni", "2g", 0, 0, 0.3349], ["Ga", "1d", 0.5, 0.5, 0.5], ["Ga", "2h", 0.5, 0.5, 0.1642]], "relaxed_in": "r²SCAN", "starting_structure": "a calculated one from the Alexandria database"}, "ground_state": {"method": "r²SCAN", "program": "dft", "energy_above_hull_meV_per_atom": 54}, "notes_on_the_results": {"notes": ["By their coarse meshes of k-points, the list's energies can be several meV off.", "The polarisation is averaged over about 0.1 eV, and is negative since it favours the minority spin.", "This is the lowest state found from nine collinear starts. The list's distances and energies, per Co, are from rougher runs with fewer k-points, on the structure relaxed from parallel spins. With the two compared states relaxed and with the full k-points, the best other state lies 9.7 meV per Co higher. The list leaves out further states, from +48 up."]}}